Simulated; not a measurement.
{"step": "CH3OH* + Cl* → CH3O* + HCl*", "covered_by": "Cl*, 8 in the cell, or 7.8 a nm²", "face": "Ir(111)", "about": "Part of a network of reactions for the thermal atomic layer deposition of Ir on itself. The slab was cut from the crystal at rev-vdW-DF2's lattice (a = 3.859 Å), and is 11.1 Å thick, with its lowest 67% of atoms held. In rev-vdW-DF2's tests of this slab with Cl, CO and an adatom, a finer k-mesh than the energies' moved an energy of adsorption by up to 0.02 eV (1.0%), a wider cell (where the site was the same) by 0.05 eV (2.3%), and more held layers by 0.06 eV (2.9%), where the percentages are of those energies' mean size.", "method": "Plane-wave PAW DFT in our DFT code. rev-vdW-DF2 made the structures and vibrations, from starts that learned potentials proposed, and r²SCAN+rVV10, optB88-vdW and RPBE are single points on those structures. optB88-vdW is close kin to rev-vdW-DF2, so their agreement shows little. RPBE has no dispersion, so it binds large fragments too weakly, to the slab and to each other. A star marks what is adsorbed. Energies are electronic, with no zero-point energy unless they say so. PET-MAD ran with D3 dispersion. The slab is Ir96, with its lowest 64 atoms held, in a cell of 1.03 nm² by 30 Å, with a dipole correction. Its k-mesh is 2×2 shifted for structures and 3×3 shifted for energies, which are extrapolated from a Gaussian smearing of 0.2 eV. Each energy had a search for lower electronic states. rev-vdW-DF2's also tested for a magnet, and the other methods have spin only where it found one. In a bond or a structure the slab's atoms are marked (s) and the layer's (l), and z is from the slab's highest atom under the layer alone. Atoms count as bonded within 1.22 times the sum of their covalent radii plus 0.1 Å, and hollows of different stacking aren't told apart. Wavenumbers are with the slab held still, so by the reduced mass the stretch of a bond to one of its atoms is too low, by up to about half where that atom is much the lighter. The layer is held still too, so the stretch of a heavy atom's bond to one of its light atoms can be several times too low. The layer's copies are spectators, and whatever the equation names is added to them. Every structure has that same count, which stay whole on the slab but are arranged anew, and its energy is taken against the layer alone, as its own search arranged it, which needn't be the lowest way. What is added can squeeze the spectators into the rest of a small cell, which can cost more than on a wide face at this coverage. Only a metal atom that is added, bare or in a complex, may bond to spectators, and not if one of its ligands is their like. Any other bond to one counts as another species, and so as another step. Whether such a layer would form, or last at a process's temperature, isn't tested here. Each reactant and product is at its lowest found, in a cell of its own with the whole layer.", "the_layer_alone_in_rev-vdW-DF2": {"copies_by_their_bonds": {"Cl to 1 Ir": 4, "Cl to 3 Ir": 4}}, "search": "The learned potential PET-MAD began 18 scans and 40 guesses with the bonds half made, tried tops in 112 further arrangements of the spectators, and refined the lowest. DFT tried 4 of its lowest paths, and a lower one may exist. Moves between sites, of the spectators too, are taken to be faster than the step.", "known_errors": ["Against 15 barriers of small molecules on Ru, Rh, Ir and NiAl, derived from measurements (three are those of functionals that match molecular beams, one of them RPBE), the mean absolute error was 0.41 eV (46% of the mean size) in rev-vdW-DF2, 0.50 (55%) in r²SCAN+rVV10, 0.35 (39%) in optB88-vdW and 0.16 (18%) in RPBE. On average rev-vdW-DF2 put the 7 from the gas 0.56 eV (77%) too low, the 5 splittings on the surface 0.29 eV (31%) too low and the 3 recombinations 0.28 eV (22%) too high. In rev-vdW-DF2, 29 differences between them of over 0.2 eV (0.87 on average) were 58% off, and 86% had the right sign. So rev-vdW-DF2 missed our pass mark (0.2 eV and 25%, with differences under 50% off and 85% right in sign). RPBE met it. Trends between faces are barely tested. No measured case had a halogen, a precursor or a large ligand, or was on Mo or a silicide.", "That check is of clean faces. Among spectators only two values were checked, water's binding among O on Ru and CO's barrier to burning among O on Rh (with 0.44 of a layer, against the measured 0.5), and the mean absolute error was 0.18 eV (20% of the mean size) in rev-vdW-DF2, 0.33 (37%) in r²SCAN+rVV10, 0.18 (21%) in optB88-vdW and 0.27 (30%) in RPBE. These are too few for a pass.", "A lower arrangement may exist. A fragment that is no step's reactant has seldom had such a start.", "Of 161 random states and tops on covered faces, a search twice as long from another seed found one lower by over 0.1 eV for 29 (18%), by 1.12 eV at most, and only a higher one for 25. It found one for 1 of the 2 that had none.", "In 14 random cases with no spin in the narrower cells, VASP's r²SCAN+rVV10 gave the saddles' heights over their two ends within 0.008 eV of this program's on average (1.0% of their mean size), and 0.04 eV at worst."], "outcome": "The top is a saddle that was converged on DFT's forces, with a negative curvature along its mode. DFT relaxations from its two sides gave the structures before and after it. Those could stop at 0.05 eV/Å, so either may be a shelf and no true minimum.", "top_above_the_reactants_eV": {"covered": {"rev-vdW-DF2": 1.27, "r²SCAN+rVV10": 1.48, "optB88-vdW": 1.31, "RPBE": 1.04, "range": "0.44 eV, 35% of their mean size (0.21 eV without RPBE)"}, "clean": {"rev-vdW-DF2": 1.37, "r²SCAN+rVV10": 1.54, "optB88-vdW": 1.31, "RPBE": 1.31}}, "top_above_the_products_eV": {"covered": {"rev-vdW-DF2": 0.26, "r²SCAN+rVV10": 0.27, "optB88-vdW": 0.33, "RPBE": 0.53, "range": "0.27 eV, 78% of their mean size (0.07 eV without RPBE)"}, "clean": {"rev-vdW-DF2": 0.04, "r²SCAN+rVV10": 0.09, "optB88-vdW": 0.03, "RPBE": 0.0}}, "reaction_energy_eV": {"covered": {"rev-vdW-DF2": 1.01, "r²SCAN+rVV10": 1.21, "optB88-vdW": 0.98, "RPBE": 0.51, "range": "0.70 eV, 75% of their mean size (0.23 eV without RPBE)", "signs": "agree"}, "clean": {"rev-vdW-DF2": 1.33, "r²SCAN+rVV10": 1.45, "optB88-vdW": 1.28, "RPBE": 1.32}}, "rise_of_the_top_from_the_clean_face_eV": {"rev-vdW-DF2": 0.89, "r²SCAN+rVV10": 1.07, "optB88-vdW": 0.83, "RPBE": 1.19, "range": "0.36 eV, 36% of their mean size (0.24 eV without RPBE)", "signs": "agree"}, "rates": {"about": "By transition-state theory, at kT/h over the highest in free energy of the top and the two sides, with no tunnelling, diffusion or count of equivalent paths. Where two fragments meet, a constant is per site, and is to be multiplied by both coverages. The adsorbate's atoms vibrate harmonically on a rigid slab, with imaginary modes and those under 50 cm⁻¹ raised to that, which understates the entropy of what is loosely bound. They leave out the layer's own vibrations and the entropy of its arrangements.", "°C": [200, 300, 400], "forward": {"rev-vdW-DF2_zero_point_change_to_the_top_eV": -0.16, "rev-vdW-DF2_prefactor_over_the_top_at_300_°C_per_s": "8.7e+12", "log10_rate_constant_per_s": {"rev-vdW-DF2": [1.1, 3.2, 4.7], "r²SCAN+rVV10": [-1.1, 1.4, 3.1], "optB88-vdW": [0.7, 2.9, 4.4], "RPBE": [3.5, 5.2, 6.4], "range": [4.6, 3.8, 3.3], "range_without_RPBE": [2.2, 1.8, 1.6]}}, "backward": {"rev-vdW-DF2_zero_point_change_to_the_top_eV": -0.02, "rev-vdW-DF2_prefactor_over_the_top_at_300_°C_per_s": "2.5e+11", "log10_rate_constant_per_s": {"rev-vdW-DF2": [8.9, 9.3, 9.6], "r²SCAN+rVV10": [8.8, 9.2, 9.5], "optB88-vdW": [8.1, 8.7, 9.0], "RPBE": [6.0, 6.9, 7.6], "range": [2.9, 2.4, 2.0], "range_without_RPBE": [0.8, 0.6, 0.6]}}}, "in_rev-vdW-DF2": {"apart": {"CH3OH*": "O to 1 Ir", "Cl*": "Cl to 2 Ir", "CH3O*": "O to 3 Ir", "HCl*": "it lies clear of the slab"}, "along_the_path": {"before": {"eV_against_the_top_on_the_structures_mesh": -0.07, "parting_O5–H6_Å": 1.04, "forming_H6–Cl7_Å": 1.88, "bonded": "O to 1 Ir"}, "top": {"eV_against_the_top_on_the_structures_mesh": 0.0, "parting_O5–H6_Å": 1.29, "forming_H6–Cl7_Å": 1.51, "bonded": "O to 1 Ir"}, "after": {"eV_against_the_top_on_the_structures_mesh": -0.23, "parting_O5–H6_Å": 2.95, "forming_H6–Cl7_Å": 1.31, "bonded": "O to 1 Ir"}}, "at_the_top": {"bonds_to_the_slab_Å": {"O5–Ir(s)": [2.06]}, "own_bonds_Å": {"C1–H2": 1.1, "C1–H3": 1.09, "C1–H4": 1.1, "C1–O5": 1.44, "H6–Cl7": 1.51}, "bader_charge_e": -0.41, "bader_charges_e": {"C1": 0.44, "H2": 0.02, "H3": 0.05, "H4": 0.06, "O5": -0.97, "H6": 0.47, "Cl7": -0.48}, "work_function_eV": {"the_layer_alone": 6.01, "with_it": 6.27}, "wavenumbers_cm-1": "639i 42 113 148 157 187 244 269 316 637 837 959 1105 1130 1301 1401 1417 1421 2942 3012 3082", "to_the_nearest_spectators_Å": ["H3–Cl(l) 2.44", "H3–Cl(l) 2.51", "H2–Cl(l) 2.61"], "structure_Å": "C1 0.00 0.00 3.09; H2 1.06 0.31 3.08; H3 -0.10 -1.07 2.89; H4 -0.43 0.22 4.08; O5 -0.75 0.75 2.13; H6 -1.03 1.79 2.84; Cl7 -1.14 2.75 3.99; Ir(s) -0.78 0.48 0.09; Cl(l) -2.11 -2.31 2.30; Cl(l) 1.95 -2.18 1.95; Cl(l) 3.35 0.87 1.96"}}, "notes": ["HCl* is bound differently on the clean face (Cl to 1 Ir), so the two faces' values are of unlike states."], "run_times": ["a search for a fragment's layers with the learned potential PET-MAD (112 atoms): 2,053 s on 16 vCPUs (AMD EPYC).", "anneals by molecular dynamics, and relaxations with a learned potential, and not DFT (104 atoms): 101 s on one shared H100.", "relaxations with a learned potential, and not DFT (104 atoms): 1 s on one shared H100.", "rev-vdW-DF2 relaxation of a slab in our DFT code, 5 runs (104 atoms): 65 to 126 s each on 16 vCPUs (AMD EPYC).", "rev-vdW-DF2 single point on a slab in our DFT code, with a search for lower electronic states, 4 runs (104 to 111 atoms): 75 to 780 s each on 16 vCPUs (AMD EPYC).", "a search for a fragment's poses with the learned potential PET-MAD (102 atoms): 256 s on 16 vCPUs (AMD EPYC).", "a search for a step's saddles with the learned potential PET-MAD, 2 runs (103 to 111 atoms): 2,470 to 3,257 s each on 16 vCPUs (AMD EPYC).", "a search for a fragment's poses among spectators with the learned potential PET-MAD (110 atoms): 418 s on 16 vCPUs (AMD EPYC).", "rev-vdW-DF2 search for a saddle and its ends in our DFT code, with the learned potential PET-MAD choosing the steps, 2 runs (111 atoms): 864 to 1,866 s each on 16 vCPUs (AMD EPYC).", "r²SCAN+rVV10 single point on a slab in our DFT code, with a search for lower electronic states, 2 runs (104 to 111 atoms): 359 s each on 16 vCPUs (AMD EPYC).", "optB88-vdW single point on a slab in our DFT code, with a search for lower electronic states, 2 runs (104 to 111 atoms): 101 to 112 s each on 16 vCPUs (AMD EPYC).", "RPBE single point on a slab in our DFT code, with a search for lower electronic states, 2 runs (104 to 111 atoms): 64 to 98 s each on 16 vCPUs (AMD EPYC).", "rev-vdW-DF2 force constants of an adsorbate by finite differences in our DFT code, 2 runs (111 atoms): 543 to 876 s each on 16 vCPUs (AMD EPYC)."]}